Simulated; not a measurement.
{"formula": "C21H15FO2", "space_group": "P2_1", "property": "band gap", "method": {"name": "HSE06, without phonons or spin–orbit coupling, but for the values that name the coupling", "program": "dft", "known_error": ""}, "notes": ["Coordinates of k are in the reciprocal axes of the conventional cell."], "structure": {"cell": {"a": 6.118, "b": 15.113, "c": 8.036, "beta": 96.58}, "sites": [["C", "2a", -0.013, 0, 0.2657], ["C", "2a", 0.0236, 0.7678, 0.7952], ["C", "2a", 0.0367, 0.3536, 0.2505], ["C", "2a", 0.0588, 0.5119, 0.9056], ["C", "2a", 0.0875, 0.049, -0.0043], ["C", "2a", 0.1082, 0.9006, 0.6616], ["C", "2a", 0.1922, 0.0277, 0.3407], ["C", "2a", 0.2202, 0.7294, 0.7554], ["C", "2a", 0.2115, 0.1669, 0.6247], ["C", "2a", 0.2629, 0.0129, 0.5252], ["C", "2a", 0.292, 0.0756, 0.0731], ["C", "2a", 0.2839, 0.2441, 0.7062], ["C", "2a", 0.3061, 0.8641, 0.6238], ["C", "2a", 0.344, 0.0652, 0.2445], ["C", "2a", 0.3638, 0.7771, 0.6691], ["C", "2a", 0.3555, 0.0958, 0.6132], ["C", "2a", 0.3545, 0.6827, 0.2383], ["C", "2a", 0.4209, 0.8363, 0.1327], ["C", "2a", 0.4203, 0.9319, 0.5407], ["C", "2a", 0.426, 0.6045, 0.3188], ["C", "2a", 0.4972, 0.7533, 0.2229], ["H", "2a", 0.0434, 0.0561, 0.8622], ["H", "2a", 0.0419, 0.1615, 0.5686], ["H", "2a", 0.0846, 0.2287, 0.136], ["H", "2a", 0.1349, 0.4717, 0.6622], ["H", "2a", 0.1885, 0.3828, 0.2201], ["H", "2a", 0.1705, 0.2989, 0.7128], ["H", "2a", 0.1836, 0.6889, 0.1857], ["H", "2a", 0.2574, 0.6621, 0.7948], ["H", "2a", 0.2426, 0.8436, 0.1247], ["H", "2a", 0.3102, 0.5511, 0.3295], ["H", "2a", 0.4099, 0.1044, -0.0021], ["H", "2a", 0.4644, 0.8359, 0.0043], ["H", "2a", 0.4978, 0.8944, 0.1943], ["H", "2a", 0.5167, 0.7491, 0.6365], ["H", "2a", 0.5036, 0.0848, 0.3056], ["O", "2a", 0.074, 0.9846, 0.6071], ["O", "2a", 0.4008, 0.4298, 0.5112], ["F", "2a", 0.2581, 0.4862, 0.9801]], "relaxed_in": "r²SCAN+rVV10", "starting_structure": "a measured one from the Crystallography Open Database"}, "values": {"band_gap_eV": 3.88, "gap_type": "indirect, but nearly direct", "valence_top_at": "zone-boundary point k = (0, 0, 0.5)", "conduction_bottom_at": "zone-boundary point k = (0.5, 0, 0)", "least_direct_gap_eV": 3.9, "least_direct_gap_at": "zone-boundary point k = (0.5, 0, 0)", "band_gap_with_spin_orbit_eV": 3.88}, "ground_state": {"method": "r²SCAN+rVV10", "program": "dft", "energy_above_hull_meV_per_atom": 212, "band_gap_eV": 3.06, "magnetic_order": "none"}, "notes_on_the_results": {"notes": ["Spin–orbit coupling doesn't change the gap in r²SCAN on this structure, and so is taken not to change HSE06's.", "The remaining notes are on the crystal's structure and ground state.", "Its volume ends 7% smaller than in the measured structure from which it began. The calculation leaves out thermal and zero-point expansion."]}, "run_times": {"this_property": ["HSE06 single point with band energies (78 atoms, 8 k-points, bands at 6 k-points): 63 s on 32 vCPUs (Intel Xeon).", "r²SCAN single point, 2 runs (78 atoms): 23 s (12 k-points) and 44 s (60 k-points) on 16 vCPUs (Intel Xeon).", "r²SCAN single point with band energies, 3 runs (78 atoms, 12 k-points): from 53 s (bands at 37 k-points) to 77 s (bands at 46 k-points) on 16 vCPUs (Intel Xeon), summing to 3.2 min.", "r²SCAN+SOC single point with band energies (78 atoms, 12 k-points, with a search for the band edges over many further k-points): 6.5 min on 16 vCPUs (Intel Xeon).", "Together these used 3.4 vCPU-hours.", "Of these, the runs added for a study of the band edges with spin–orbit coupling (methods run: r²SCAN, r²SCAN+SOC) used 2.9 vCPU-hours.", "A calculation may also rest on runs that weren't added for it."]}}